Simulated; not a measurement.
{"film": "amorphous InGaZnO₄ of low density (5.53 g/cm³)", "defect": "an oxygen vacancy", "method": "Plane-wave PAW DFT in VASP 6.6.1, with the potentials In_d, Ga_d_GW, Zn, O and H, at 450 eV, in a periodic amorphous cell of about 72 metal atoms, made self-consistent at the one k-point (¼, ¼, ¼). Each run begins with a rough one in PBEsol, which in a charged cell gives a BRMIX warning, as it starts from neutral atoms. Every run is a single point at a structure that r²SCAN relaxed in our DFT code, in a cell that a learned potential had quenched. A defect's structure is a minimum from a search about one site. It needn't be the lowest there, nor its charge the stable one. The cell has one defect for about 100 O, and a uniform background cancels any charge. Its O are matched to the perfect film's by the least movement, which also names any vacant site, and a distance from the defect is from the nearest of that site and its H. r²SCAN and LAK are meta-GGAs, and HSE06 is a screened hybrid. A quadrupole coupling, as NMR sees it, is C_Q = eQV_zz/h, where V_zz is the largest principal value in size of the electric field gradient at the nucleus, with the atoms at rest and no spin. η is that tensor's asymmetry, from 0 to 1, and near 1 the sign of C_Q means little. Q is 2.85783 for ²H, −25.58 for ¹⁷O, 772 for ¹¹⁵In, 107 for ⁷¹Ga and 122 for ⁶⁷Zn, in mb (Pyykkö, Mol. Phys. 116, 1328, 2018), the last good to 8%. The cores are frozen, so their polarisation is left out. The atoms described are any H, any hydroxyl's O, the nearest metal to any H on metal and, where electrons are trapped, the nearby metal or pair of metals whose spheres gain most s electrons in r²SCAN. Beside an H, those must also match the metals that hold the electrons in our DFT code. If that leaves no O or no metal, the most changed one is added, which is that within 4 Å whose 1s level the defect moves most, up or down. In, Ga and Zn count as bonded to O within 2.65, 2.35 and 2.5 Å, and to H within 2.45, 2.2 and 2.25, and H to O within 1.3.", "film's_making": "The film is modelled by 8 cubic, periodic and stoichiometric cells of 168 atoms, with no surface and no hydrogen of their own. A learned potential cooled each from a melt, at 10 K/ps from 1,900 to 700 K, in a swollen box that it then released, which left it less dense, with wider voids. r²SCAN relaxed the cells to zero pressure, though a cube keeps a shear stress of about 1 GPa, and aged them: it put a vacancy (neutral, and +2) or a proton at each O, or a hydride beside each metal atom, relaxed, undid that and relaxed again, and kept any form that was over 0.04 eV lower with no O–O or metal–metal bond. A wider search can still find lower ones. A sputtered or ALD film isn't made so, and its structure may differ.", "known_errors": "Against PySCF's r²SCAN with all electrons in 11 small molecules, the gradients at In, Ga and Zn were on average 10 to 12% too small with the usual potentials, and 2 to 4% with semicore ones, which free the next s and p shells. With either they were about 4% too small at O, and 3% too large at H. In four cells of amorphous InGaZnO₄, semicore potentials raised In's by 10%, Ga's by 9% and Zn's by 4%. No value here is corrected for that. In five defects' cells with the usual potentials, a cutoff of 600 eV or four k-points moved an element's in r²SCAN by under 1% on average. No larger cell was tried, and no second code has repeated a film.", "lab_check": "Against seven measured couplings of Zn, Ga and O in crystalline oxides and hydroxides, r²SCAN's median miss was 20%, which misses our bar of 15%, LAK's 20% and HSE06's 18%. r²SCAN's were 20 to 26% too small at three Ga, 43% at the one Zn, and up to 17% too large at three O. With semicore potentials, which we tried afterwards, its median miss was 18%. We found none at In or H, or in a film.", "series": "Quadrupole couplings: oxygen vacancies in amorphous InGaZnO₄ of low density (5.53 g/cm³)", "cell": {"name": "cell 2, site 116", "atoms_with_no_defect": "In24 Ga24 Zn24 O96", "side_Å": 12.94, "film's_density_g/cm³": 5.53}, "charge": "0", "metals_about_the_vacant_site_in_the_perfect_film": "In2GaZn", "atoms_within_4_Å_of_the_defect_or_described_below,_by_their_numbers_in_this_cell,_xyz_in_Å": "the vacant site: 0.00 0.00 0.00; Zn 64: -1.01 -1.11 -0.27; Ga 27: -0.03 0.23 1.60; In 19: 0.91 1.93 -0.78; O 113: 0.56 2.01 1.41; In 10: 2.15 -1.46 0.23; O 107: 1.49 -0.76 2.05; O 121: 2.63 0.60 -0.48; O 88: -1.64 -2.43 1.23; O 112: 2.08 -1.57 -1.86; O 143: 0.23 1.57 -2.85; O 80: -1.17 0.11 3.07; O 82: -1.96 -2.23 -1.46; O 159: 1.00 -3.26 0.42; O 103: -0.63 3.47 -0.82; Zn 54: -2.78 -1.19 2.30; Zn 69: -0.93 3.61 1.11", "nuclei": [{"nucleus": "¹⁷O of atom 82", "is": "the most changed O within 4 Å", "neighbours_(and_how_many_O_each_metal_has)": "Zn at 1.88 Å (2 O), Zn at 1.89 Å (4 O), In at 2.14 Å (5 O)", "from_the_defect_Å": 3.3, "in_the_perfect_film": "Zn at 1.82 Å (3 O), Zn at 1.90 Å (4 O), In at 2.14 Å (5 O)", "moved_from_there_Å": 0.31, "in_the_perfect_film_in_r²SCAN": {"C_Q_MHz": 4.49, "η": 0.39}, "C_Q_MHz": {"r²SCAN": 5.03, "LAK": 4.71, "HSE06": 5.17}, "η": {"r²SCAN": 0.28, "LAK": 0.29, "HSE06": 0.29}}, {"nucleus": "⁶⁷Zn of atom 64", "is": "a metal with a share of the trapped electrons", "neighbours": "O at 1.88 and 2.10 Å; nearest metal Ga at 2.50 Å", "from_the_defect_Å": 1.52, "in_the_perfect_film": "O at 1.82, 1.82 and 2.06 Å; nearest metal In at 3.04 Å", "moved_from_there_Å": 0.38, "s_electrons_gained_in_r²SCAN": 0.06, "in_the_perfect_film_in_r²SCAN": {"C_Q_MHz": -50.0, "η": 0.88}, "C_Q_MHz": {"r²SCAN": -43.2, "LAK": -43.5, "HSE06": -45.7}, "η": {"r²SCAN": 0.89, "LAK": 0.89, "HSE06": 0.83}}, {"nucleus": "⁷¹Ga of atom 27", "is": "a metal with a share of the trapped electrons", "neighbours": "O at 1.86, 1.87 and 1.89 Å; nearest metal Zn at 2.50 Å", "from_the_defect_Å": 1.62, "in_the_perfect_film": "O at 1.83, 1.84, 1.84 and 1.90 Å; nearest metal In at 3.04 Å", "moved_from_there_Å": 0.38, "s_electrons_gained_in_r²SCAN": 0.05, "in_the_perfect_film_in_r²SCAN": {"C_Q_MHz": 19.9, "η": 0.14}, "C_Q_MHz": {"r²SCAN": 3.6, "LAK": -4.1, "HSE06": -3.8}, "η": {"r²SCAN": 0.95, "LAK": 0.75, "HSE06": 0.86}}], "other_atoms_within_4_Å": {"columns": "the atom (and its neighbours), its distance from the defect in Å, C_Q in MHz in the perfect film in r²SCAN, the same here in r²SCAN, LAK and HSE06, and η here in r²SCAN", "rows": ["In 19 (5 O, was 6 O) 2.27 120 132 129 141 0.71", "O 113 (In2GaZn) 2.52 3.95 4.04 3.78 4.22 0.45", "In 10 (5 O, was 6 O) 2.61 -201 -199 -199 -211 0.39", "O 107 (InGaZn) 2.65 4.23 4.65 4.29 4.89 0.32", "O 121 (In3Ga) 2.74 -2.00 -2.71 -2.55 -2.82 0.35", "O 88 (InGaZn2) 3.17 -3.86 -4.09 -3.93 -4.23 0.36", "O 112 (In2Ga) 3.20 3.44 3.33 3.09 3.54 0.17", "O 143 (InGaZn2) 3.26 -3.46 -3.79 -3.59 -4.00 0.90", "O 80 (InGa2Zn) 3.29 -3.13 -2.76 -2.62 -2.91 0.96", "O 159 (InGa2) 3.44 4.16 4.24 3.86 4.50 0.45", "O 103 (InGaZn) 3.62 -3.67 -3.85 -3.61 -4.10 0.81", "Zn 54 (5 O) 3.80 16.1 -14.0 -14.4 -14.5 0.94", "Zn 69 (5 O) 3.89 -19.4 -19.3 -19.6 -20.3 0.02"]}, "run_times": ["r²SCAN ground state, with core levels and field gradients, in VASP, 2 runs (167 to 168 atoms): 759 to 1,280 s each on 16 vCPUs (Intel Xeon).", "LAK ground state, with core levels and field gradients, in VASP (167 atoms): 515 s on 16 vCPUs (Intel Xeon).", "HSE06 ground state, with core levels and field gradients, in VASP (167 atoms): 3,123 s on 16 vCPUs (AMD EPYC)."]}